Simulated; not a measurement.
{"formula": "LaFe", "space_group": "Fmmm", "property": "magnetocrystalline anisotropy and orbital moments", "method": {"name": "r²SCAN with spin–orbit coupling, in the projected form, by second variation, summed by tetrahedra", "program": "dft", "known_error": "On 20 ferromagnetic metals in our tests, given their measured structures and orders, it had the measured easy direction for 16 and the anisotropy constant within a factor of two for 10, but another order can reverse its sign. r²SCAN has no unique form for spins that can tilt. On 60 random magnets with small cells, in the DFT code but with smearing, older PAW data and coarser k-meshes, the spin–orbit part in its multicollinear form, which we trust less, differed from the projected form's by a median of 21%, and had the other sign for 6. In the projected form, second variation came within 10% of self-consistent runs for 56 of the 58 of those that had both."}, "notes": ["In the calculated order, spins are opposed in all of the Fe–Fe pairs at 2.33 Å and in none at 2.38 Å. The real crystal's pattern can be another.", "The remaining notes are on the crystal's structure and ground state.", "r²SCAN puts the magnetic metals Cr, Fe and Co too low in energy beside many of their compounds, so one that has been made can seem unstable, most of all where that element is among its competing phases.", "r²SCAN+rVV10 can give a metal moments that are too large, or that the real one lacks, and can choose the wrong order."], "values": {"anisotropy_constant_MJ_per_m3": 0.13, "anisotropy_energy_meV_per_magnetic_atom": 0.044, "easy_axis": "a", "hard_axis": "b", "direction_is_clear_of_the_k_point_error": true, "orbital_moments_μB": {"spins along a": {"Fe": 0.04}, "spins along c": {"Fe": 0.035}}}, "structure": {"cell": {"a": 4.21, "b": 6.855, "c": 14.458}, "sites": [["La", "8i", 0, 0, 0.1333], ["Fe", "8h", 0, 0.3303, 0]], "relaxed_in": "r²SCAN+rVV10", "starting_structure": "a calculated one from the Alexandria database"}, "ground_state": {"method": "r²SCAN+rVV10", "program": "dft", "energy_above_hull_meV_per_atom": 228, "magnetic_order": "antiferromagnetic"}, "notes_on_the_results": {"notes": ["Spin–orbit coupling is added to the collinear state by second variation. In r²SCAN the spin moments within atomic spheres are Fe ±2.28 μB.", "The easiest direction is a. Spins along c cost 0.044 meV per magnetic atom more, and along b, the hardest, 0.145. The barrier between the first two is K = 0.134 MJ/m³, to within about 0.024 from the k-points and how they are summed.", "In meV per magnetic atom, the energy along c less that along a is made of +0.001 from spin–orbit coupling in second variation with smearing, −0.001 from removing the smearing and +0.044 from the dipolar fields between the atoms (without a sample's shape). Half the change in each element's spin–orbit energy is La +0.014, Fe −0.003. That splits what two elements cause together equally between them, and would add up to the first part if second order were exact. Here the shares add up to +0.011, which is far from it, so they are at best a rough guide to which element causes the anisotropy.", "Orbital moments are means over a site's atoms, projected on orthogonalised (Löwdin) atomic orbitals, in second variation, and positive where parallel to the atom's spin.", "The dipolar part is summed over the spin density of the run without spin–orbit coupling. It leaves out each atom's field on itself, taking an atom to be all the points that lie nearest to it. With touching spheres as the atoms, it would be +0.046 meV per magnetic atom, in place of +0.044.", "In its projected form, r²SCAN sees the spin density only along the direction that is being tested, so a tilt of the spins away from that direction has no exchange field.", "The finest k-mesh has 960 points. The directions' energies are summed on it by tetrahedra, which have no smearing but converge more slowly with the k-mesh. The density, the spin and orbital moments and the elements' shares have a Gaussian smearing of 0.1 eV. The PAW data and the cutoff, of 561 eV, are the defaults of the DFT code.", "The anisotropy is for 0 K, and includes the dipolar energy. We haven't tested the orbital moments against measurements. The anisotropy belongs to the distorted crystal, and can be quite different in space group P6_3/mmc, with which the relaxation began.", "The remaining notes are on the crystal's structure and ground state.", "The crystal's relaxation began in space group P6_3/mmc with 8 atoms in the primitive cell, and didn't keep that symmetry."]}, "run_times": {"this_property": ["r²SCAN single point (16 atoms, 120 k-points, spin-polarised): 49 s on 8 vCPUs (Intel Xeon).", "NumPy and SciPy, dipolar sum over the spin density: 8 s on 8 vCPUs (Intel Xeon).", "r²SCAN single point with force-theorem magnetic anisotropy, continued from the converged state (16 atoms, 120 k-points, 960-point k-mesh for the non-self-consistent bands, spin-polarised): 11 min on 8 vCPUs (Intel Xeon).", "Together these used 97 vCPU-minutes."]}}